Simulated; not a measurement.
{"formula": "LiSi2N3", "space_group": "Cmc2_1", "property": "point defect", "of": {"defect": "P on Si's site"}, "method": {"name": "HSE06 supercell at one k-point, with the atoms held where r²SCAN left them after a search in PBEsol, and corrected for its size", "program": "VASP 6.6.1, with our DFT code for the band gap and the permittivities, and pydefect 0.10.1 for the correction"}, "notes": ["Charges from +1 to −3 were calculated, in a supercell of 96 atoms whose images lie 10.6 Å apart. There, at one mean-value k-point, away from Γ, VASP relaxed 20 defect structures with PBEsol, and then, with r²SCAN, the best at each charge that the defect held. A relaxation stops, often at its first step in the second functional, once it is predicted to gain under 4 meV more in the first or 8 meV in the second, and that gain is counted. One that runs out of steps may have up to 50 meV left. The size correction (after Kumagai and Oba) uses a static permittivity of 7.7 to 9.5 by axis.", "Only the nearest neighbours are listed, so longer bonds may be left out.", "The remaining notes are on the crystal's structure and ground state.", "The gap in r²SCAN is typically 20 to 30% too narrow, by our tests."], "caution": "Some of these results are doubtful; see the notes after them.", "values": {"host_band_gap_eV": 6.51, "stable_charges": [1, -1, -3], "transition_levels": [{"charges": "+1/-1", "above_valence_band_eV": 4.61, "below_conduction_band_eV": 1.89}, {"charges": "-1/-3", "above_valence_band_eV": 5.56, "below_conduction_band_eV": 0.95}]}, "structure": {"cell": {"a": 9.206, "b": 5.286, "c": 4.778}, "sites": [["Li", "4a", 0, 0.159, 0], ["Si", "8b", 0.1658, 0.3366, 0.4875], ["N", "4a", 0, 0.2255, 0.5666], ["N", "8b", 0.1981, 0.3606, 0.126]], "relaxed_in": "r²SCAN", "starting_structure": "a calculated one from the Materials Project"}, "ground_state": {"method": "r²SCAN", "program": "our DFT code", "energy_above_hull_meV_per_atom": 0, "magnetic_order": "none"}, "notes_on_the_results": {"notes": ["VASP then ran HSE06 on five of the defect's structures and on the perfect cell, with the atoms held. Those are the states that were stable in r²SCAN or might become so, and the hybrid hasn't tested any other charge. The valence-band top is the perfect cell's highest level, moved by r²SCAN's step from its k-point to the true top, and the gap of 6.5 eV is HSE06's by our DFT code.", "As the Fermi level rises through the gap, the defect's charge goes from +1 to −1, then −3. (+1/−1) lies 4.61 eV above the valence-band top and 1.89 eV below the conduction-band bottom. It takes more than one electron at once (negative U), and there the charge 0 lies 0.67 eV higher. (−1/−3) lies 5.56 eV above the valence-band top and 0.95 eV below the conduction-band bottom. It takes more than one electron at once (negative U), and there the charge −2 lies 0.12 eV higher.", "Counting from the valence-band top, the study from r²SCAN's energies, in the same gap, has (+1/−1) at 4.70 eV; (−1/−3) at 5.58 eV.", "At a charge of +1, it has 4 N at 1.60 to 1.68 Å, where Si had 4 N at 1.68 to 1.76 Å. At a charge of −1, it has 3 N at 1.67 to 1.75 Å, where Si had 4 N at 1.68 to 1.76 Å (of which 1 N is now 2.70 Å away), and one N atom has moved 1.0 Å away from the defect's site. At a charge of −3, it has 2 N at 1.74 Å, where Si had 4 N at 1.68 to 1.76 Å (of which 2 N are now 2.66 to 2.83 Å away), and lies 0.9 Å off the site, and one N atom has moved 1.0 Å away from the defect's site.", "HSE06 often makes so wide a gap too narrow, by a few tenths of an eV or, in the widest, by over 2 eV, so levels may lie further from one edge or both than is given, and one just inside the true gap may be missed."], "on_the_method": {"known_error": "Twenty donors' levels were 0.13 eV from measured ones on average, but the eight deeper than 0.1 eV were 0.3 off and the worst 1.2."}}, "run_times": {"this_property": ["Our DFT code, r²SCAN single point (12 atoms, 96 k-points): 4 s on 4 vCPUs (Intel Xeon 6975P-C).", "Our DFT code, HSE06 single point with band energies (12 atoms, 48 k-points, bands at 6 k-points): 32 s on 16 vCPUs (AMD EPYC).", "Our DFT code, r²SCAN single point with band energies (12 atoms, 216 k-points, bands at 4 k-points): 13 s on 4 vCPUs (Intel Xeon).", "Our DFT code, r²SCAN DFPT Γ-point phonons, permittivity and Born charges with their ground state (12 atoms, 96 k-points, further k-points of its own for the field's response): 46 s on 4 vCPUs (Intel Xeon 6975P-C).", "pydefect, finite-size charge corrections, 25 runs: 2 to 3 s each on 4 vCPUs, summing to 62 s.", "Its runs, timed or not, include those on the perfect crystal, and the semilocal search for the defect's structures."]}}